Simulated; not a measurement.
{"formula": "YRh4Al3", "space_group": "R-3m", "property": "Bader charges", "method": {"name": "r²SCAN, with Bader's analysis of the density", "program": "our DFT code", "known_error": "In our tests on over 100 crystals, our DFT code's and VASP's mean charges of an element differed by 0.01 e in the median, and by about 0.3 e at most, in perchlorates, where our DFT code's match a calculation with all the electrons."}, "notes": ["Sites are numbered by element in the order of the structure's list, and are given only where an element's atoms differ by 0.05 e or more.", "A Bader charge is not an oxidation state: in a salt it's usually smaller, and in an alloy it also counts how the atoms share the space.", "Our own script averages the atoms' charges, and gives any maximum of the density on a bond between two like atoms of a non-metal or metalloid to those atoms.", "Electrons between the atoms, as in an electride, count as an atom's unless the density has a maximum there."], "structure": {"cell": {"a": 4.323, "c": 22.201}, "sites": [["Y", "3a", 0, 0, 0], ["Rh", "6c", 0, 0, 0.1296], ["Rh", "6c", 0, 0, 0.3878], ["Al", "3b", 0, 0, 0.5], ["Al", "6c", 0, 0, 0.2436]], "relaxed_in": "r²SCAN", "starting_structure": "a calculated one from the Alexandria database"}, "values": {"mean_charges_e": {"Y": 1.63, "Rh": -1.79, "Al": 1.85}, "charges_of_unlike_sites_e": {"Al1": 2.04, "Al2": 1.75}, "mean_basin_volumes_Å3": {"Y": 12.8, "Rh": 21.9, "Al": 6.4}}, "ground_state": {"method": "r²SCAN", "program": "our DFT code", "energy_above_hull_meV_per_atom": 69, "magnetic_order": "none"}, "run_times": {"this_property": ["Our DFT code, r²SCAN single point with Bader charges (8 atoms, 864 k-points): 23 s on 4 vCPUs (Intel Xeon)."]}}